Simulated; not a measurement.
{"formula": "ScCuIn2", "space_group": "Cmcm", "property": "plasma frequency and Fermi velocity", "method": {"name": "r²SCAN", "program": "The DFT code and BoltzTraP2 26.3.1", "known_error": "In our tests on 28 metals, its plasma frequencies missed the measured ones by 13% in the median and were mostly too high, most of all in the magnets Fe and FeSn, at 1.7 and 2.6 times the measured."}, "notes": ["BoltzTraP2 interpolated the bands from 228 irreducible k-points. The sums over the Fermi surface are at 300 K, without spin–orbit coupling. The plasma frequency is Drude's, unscreened. All electrons are taken to have one mean free path λ, which isn't calculated. Correlations that make electrons heavier are left out."], "caution": "The crystal's structure or ground state is in some doubt; see the notes after the results.", "values": {"plasma_frequency_eV": 3.72, "rms_fermi_velocity_1e5_m_per_s": 4.93, "resistivity_times_mean_free_path_1e-16_ohm_m2": 18.7, "lowest_plasma_frequency_eV": 3.4, "highest_plasma_frequency_eV": 4.13, "resistivity_times_mean_free_path_along_best_axis_1e-16_ohm_m2": 15.3, "resistivity_times_mean_free_path_along_worst_axis_1e-16_ohm_m2": 23.9}, "structure": {"cell": {"a": 4.257, "b": 10.368, "c": 7.146}, "sites": [["Sc", "4c", 0, 0.0729, 0.25], ["Cu", "4c", 0, 0.7912, 0.25], ["In", "8f", 0, 0.364, 0.0456]], "relaxed_in": "r²SCAN", "starting_structure": "a calculated one from the Alexandria database"}, "ground_state": {"method": "r²SCAN", "program": "dft", "energy_above_hull_meV_per_atom": 58, "magnetic_order": "none"}, "notes_on_the_results": {"notes": ["The plasma frequency is 4.13 eV along b, 3.59 along a and 3.40 along c, with a root mean square of 3.72. On their own k-mesh, these sums have 0.43 states per eV and atom at the Fermi level.", "The resistivity times λ is 15.3 × 10⁻¹⁶ Ω m² along b, 18.9 along a and 23.9 along c, with a harmonic mean of 18.7.", "The remaining notes are on the crystal's structure and ground state.", "Another structure of this formula, one from Alexandria in space group I4/mmm, lies 47 meV per atom below the crystal."]}, "run_times": {"this_property": ["r²SCAN single point with band energies (8 atoms, 288 k-points, bands at 102 k-points): 38 s on 4 vCPUs (Intel Xeon).", "r²SCAN single point with band energies, 2 runs (8 atoms, 288 k-points): 20 s (bands at 228 k-points) and 24 s (bands at 320 k-points) on 16 vCPUs (Intel Xeon).", "BoltzTraP2, band interpolation and Boltzmann transport, 2 runs (8 atoms, 5 bands): 5 s (102 irreducible k-points) and 7 s (228 irreducible k-points) on 4 vCPUs (AMD EPYC).", "Together these used 15 vCPU-minutes."]}}